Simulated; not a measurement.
{"formula": "KScIn2Cl6", "space_group": "R-3", "property": "electric field gradients and quadrupole couplings", "method": {"name": "r²SCAN+rVV10", "program": "dft", "known_error": "In our tests on 74 crystals, 83 quadrupole couplings of various elements lay typically 10% from the measured ones, and within 25% four times in five, though small ones can be far off."}, "notes": ["The gradients are for atoms at rest. Vzz is the tensor's principal value of largest size. A coupling is the size of eQVzz/h, for the isotope's tabulated quadrupole moment Q (Stone, IAEA, INDC(NDS)-0833, 2021).", "Spin–orbit coupling is left out, which can move the gradients at and beside In. In our tests it moved some heavy elements' by next to nothing, and Bi's in Bi₂Se₃ by over half.", "The remaining notes are on the crystal's structure and ground state.", "The gap of a halide in r²SCAN+rVV10 is typically 25 to 35% too narrow, by our tests."], "caution": "Some of these results are doubtful; see the notes after them.", "structure": {"cell": {"a": 7.92, "c": 16.117}, "sites": [["K", "3a", 0, 0, 0], ["Sc", "3b", 0, 0, 0.5], ["In", "6c", 0, 0, 0.2641], ["Cl", "18f", 0.0423, 0.2711, 0.5913]], "relaxed_in": "r²SCAN+rVV10", "starting_structure": "a calculated one from the Alexandria database"}, "values": {"sites": {"K": {"Vzz_1e21_V_per_m2": 1.88, "asymmetry": 0.0, "isotope": "39K", "quadrupole_coupling_size_MHz": 2.75, "highest_NQR_line_MHz": 1.37}, "Sc": {"Vzz_1e21_V_per_m2": -0.28, "asymmetry": 0.0, "isotope": "45Sc", "quadrupole_coupling_size_MHz": 1.49, "highest_NQR_line_MHz": 0.32}, "In": {"Vzz_1e21_V_per_m2": -2.56, "asymmetry": 0.0, "isotope": "115In", "quadrupole_coupling_size_MHz": 47.8, "highest_NQR_line_MHz": 7.97}, "Cl": {"Vzz_1e21_V_per_m2": -3.57, "asymmetry": 1.0, "isotope": "35Cl", "quadrupole_coupling_size_MHz": 7.05, "highest_NQR_line_MHz": 4.07}}}, "ground_state": {"method": "r²SCAN+rVV10", "program": "dft", "energy_above_hull_meV_per_atom": 16, "magnetic_order": "none"}, "notes_on_the_results": {"notes": ["By Löwdin's projections, Cl's p orbital along the axis of Vzz holds 1.88 electrons, and the two across it 1.82 each on average. These counts move charge from anions to cations, so they compare only between sites with like neighbours, and to about 0.03 electron. In our tests an imbalance of under 0.2 electron followed the gradient poorly.", "Where the asymmetry is near 1, Vzz's sign and axis say little.", "The remaining notes are on the crystal's structure and ground state.", "The crystal's relaxation moved far from the starting structure.", "The crystal's relaxation began in space group R3 with 10 atoms in the primitive cell, and ended within 0.03 Å of the higher symmetry of space group R-3."]}, "run_times": {"this_property": ["r²SCAN+rVV10 single point with electric field gradients (10 atoms, 162 k-points): 18 s on 4 vCPUs (AMD EPYC).", "r²SCAN+rVV10 single point (10 atoms, 162 k-points): 27 s on 4 vCPUs (AMD EPYC).", "Together these used 3.0 vCPU-minutes."]}}